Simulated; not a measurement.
{"subject": "A step of wet etching: the Si–O bond of Si(OH)₂–O in the ring Si(OH)₂O(Si(OH)₂O), attacked in water by HF with H₃O⁺, with 3 further water molecules", "context": "The cluster is a free molecule that stands for one site of strained SiO₂, with no lattice to hold it. The etchant is met in acidified HF. Clusters and etchants are crossed systematically, so this needn't be a workable etch, and one step's rate isn't a film's etch rate.", "cluster_smiles": "O[Si]1(O)O[Si:1](O)(O)[O:2]1", "etchant_smiles": "[FH:3].[OH3+]", "numbered_atoms": "1 is the centre, 2 leaves it, and 3 or an atom like it attacks. Protons on N, O, S and halogens are free to move, so the names are of the starting forms.", "total_charge": 1, "method": {"search": "A learned potential (OrbMol-v2), with a correction for the solvent that we fitted to DFT, searched at random for the complexes, intermediates and saddles, with protons passing directly or by way of the other molecules. It kept only paths on which the named etchant breaks the named bond, though a water may bind the centre too, and which leave the cluster's other bonds whole. So an attack by another of the molecules, on another bond or on a capping group may be faster. Most of that search ran on a quicker network that we taught to copy the potential, which then refined the lowest. All structures are closed shells, so no path by way of radicals, or of the solid's own electrons and holes, was searched.", "structures_and_vibrations": "B3LYP-D4 in PySCF, in a C-PCM continuum of water with SMD's radii (but at least 2 Å for metals), then converged the lowest candidates, followed each saddle downhill to both its ends by relaxations in short steps, and gave the vibrations, by differences of its forces. Its basis is def2-SVP on H to F, and def2-TZVP on heavier atoms without the main groups' f functions, with diffuse functions on N, chalcogens and halogens. Every structure, vibration and energy here is from DFT or beyond. ", "energies": "Final energies are single points by PySCF, in the def2-TZVPD basis with density fitting, in SMD's continuum of water at 25 °C, with SMD18's radii for Br and I and at least 2 Å for each metal. Elements past Kr have def2's scalar-relativistic core potentials, and there is no other relativity, no spin–orbit coupling and no counterpoise correction. The second continuum is C-PCM, with 1.2 times the van der Waals radii (1.32 Å for H, and at least 2.4 Å for metals) and no surface tensions. The values in a vacuum are on the same structures. There most ions with two or more negative charges don't bind their last electrons, which only the basis holds in. CCSD(T) is a composite estimate of its basis limit in a vacuum, with ωB97M-V's solvation energy added: Hartree–Fock in quadruple zeta, MP2's correlation extrapolated from triple and quadruple zeta (both by PySCF), and Psi4's DLPNO-CCSD(T) less its local MP2 in triple zeta, with its normal cut-offs, but for a tight one on pairs and looser ones on triples. The bases are jun-cc-pV(n+d)Z for H, B to F and Al to Cl, cc-pwCVnZ for the d block, and aug-cc-pwCVnZ less its highest diffuse shell for the heavier p block, with core potentials from Cu on. The d block's outer cores and the heavier p block's d shells are correlated, and other cores are frozen. On 14 small reactions of ours, the local approximation was 0.014 eV (0.6% of their mean size) from canonical CCSD(T) on average, and at most 0.04 eV (3%), and bound every complex a little too weakly.", "charges_and_bond_orders": "Charges, Wiberg's bond orders (both in intrinsic atomic orbitals) and frontier levels are ωB97M-V's in SMD. Atoms are numbered by their lines in that point's own structure, and angles are in degrees.", "free_energies": "A free energy adds to each method's energy the zero-point and thermal terms of a rigid rotor and harmonic oscillator, with Grimme's free-rotor entropy for soft modes, at 1 mol/L. Each state is the lowest arrangement that was found for it, with no symmetry number or entropy of conformers, so values are for one bond. Changes of conformer and of hydrogen bonds, the moves of protons away from an intermediate's centre or within the reactants' and products' complexes, and a metal's uptake of water are all taken to be fast.", "barriers_and_rates": "The barrier is the largest rise in free energy along the path, from the separate reactants, their complex, or any intermediate that is reached before that rise's top. B3LYP-D4, with estimated thermal terms, judges which minima off the path are so reached. But where such a minimum seemed deep enough to raise the barrier, and its way in lay within about 30 kJ/mol of that top, ωB97M-V at 25 °C settles it for all methods. Every method's barrier is along the path that is lowest by ωB97M-V, which needn't be its own lowest. Rates are Eyring's, with no tunnelling or recrossing. The continuum is that of pure water at 25 °C at every temperature, which is a rough stand-in for a hot or concentrated bath, and its own entropy is counted in the energy. Bringing molecules together costs a gas's entropy here, so a barrier from the separate reactants probably grows too fast with temperature, by roughly 15 kJ/mol in 100 K, and these rates give no reliable activation energy."}, "known_errors": "These calculations missed their check against measurements, in every method. On 31 measured rates of molecules in water, ωB97M-V's barriers are 13 kJ/mol (17%) off on average, which is over a hundredfold in rate. It orders 49 of 53 clearly different pairs of molecules' rates rightly, but its differences are about as far off as the measured ones are large. Against 19 etch rates of Si, Ge and their compounds, each taken as one site's barrier, it's 27 kJ/mol (30%) off, and orders only 16 of 21 clear pairs rightly, so it doesn't predict selectivities. Its 22 activation energies are 30 kJ/mol (51%) too low on average. No molecule tested an oxidation, fluoride's attack on Si, or any bond of Si or Ge but Si–O, and nothing tested HfO₂, ZrO₂, a low-k film or any III–V compound but AlN. For Si–O bonds, ωB97M-V's barriers are 13 kJ/mol (19%) too high on average for four methylsiloxanes with H₃O⁺ and OH⁻, but 30 (30%) too low against six etch rates of silica. In our own tests, three new searches in place of the one, with an earlier and less thorough way of following them up, moved 102 barriers by 4 kJ/mol (6%) on average, 13 of them by over 10, and by at most 26. Converging and vibrating the structures again in a triple-zeta basis on every atom moved 21 smaller cases' barriers by 1.2 kJ/mol (1.4%) on average, and by at most 4. The forces leave out the grid's response. Adding it, on a finer grid, moved 34 structures' free energies by 0.3 kJ/mol on average (0.4% of a typical barrier), and by at most 3.", "separate_reactants": {"about": "The zero of every level is the cluster alone at 1 mol/L, and the etchant together with its waters at 1 mol/L, each in the continuum. That leaves out the coming together of HF and H₃O⁺ from a dilute bath, whose free energy is +21 kJ/mol by ωB97M-V at 1 mol/L, from three waters round each.", "cluster": {"centre": "Si5", "centre's_charge": 1.97, "centre's_neighbours": [{"atoms": "Si5–O8", "group": "O(Si), which leaves", "length_ang": 1.678, "bond_order": 0.66, "charge": -1.06, "hydrogen_bonds_accepted": 0}, {"atoms": "Si5–O4", "group": "O(Si)", "length_ang": 1.677, "bond_order": 0.66, "charge": -1.06, "hydrogen_bonds_accepted": 0, "angle_from_the_leaving_atom": 88}, {"atoms": "Si5–O6", "group": "OH", "length_ang": 1.614, "bond_order": 0.8, "charge": -0.89, "hydrogen_bonds_accepted": 0, "angle_from_the_leaving_atom": 116}, {"atoms": "Si5–O7", "group": "OH", "length_ang": 1.614, "bond_order": 0.8, "charge": -0.89, "hydrogen_bonds_accepted": 0, "angle_from_the_leaving_atom": 116}], "highest_filled_eV": -11.492, "lowest_empty_eV": 0.429}, "etchant_with_its_waters": {"molecules": "HF + H₃O⁺ + 3 H₂O", "highest_filled_eV": -12.274, "imaginary_modes_counted_as_real_per_cm": ["30i"]}}, "mechanism": "associative: the centre takes a new group, and the bond breaks afterwards", "lowest_path_found": [{"point": "the reactants' complex", "molecules": "Si₂H₄O₆ + F⁻ + 2 H₃O⁺ + 2 H₂O", "free_energy_at_25_C_kJ_per_mol": {"ωB97M-V": 24.9, "PBE0-D3(BJ)": 18.6, "r²SCAN-D4": 19.5, "LC-ωPBE-D3(BJ)": 25.8, "ωB97M-V in C-PCM": 30.3}, "energy_without_thermal_terms_by_ωB97M-V_kJ_per_mol": -47.4, "centre": "Si5", "centre's_charge": 1.96, "centre's_neighbours": [{"atoms": "Si5–O8", "group": "O(Si), which leaves", "length_ang": 1.694, "bond_order": 0.62, "charge": -1.02, "hydrogen_bonds_accepted": 1}, {"atoms": "Si5–O4", "group": "O(Si)", "length_ang": 1.683, "bond_order": 0.65, "charge": -1.05, "hydrogen_bonds_accepted": 0, "angle_from_the_leaving_atom": 87}, {"atoms": "Si5–O6", "group": "OH", "length_ang": 1.597, "bond_order": 0.85, "charge": -0.92, "hydrogen_bonds_accepted": 0, "angle_from_the_leaving_atom": 115}, {"atoms": "Si5–O7", "group": "OH", "length_ang": 1.615, "bond_order": 0.81, "charge": -0.89, "hydrogen_bonds_accepted": 0, "angle_from_the_leaving_atom": 116}]}, {"point": "saddle 1", "what": "Between the two ends of its descents, Si5–F9 forms, H22 moves from O11 to O8 and H23 moves from F9 to O11.", "unstable_mode_per_cm": "138i", "that_mode_mostly_changes": ["Si5–F9", "O11–H23"], "free_energy_at_25_C_kJ_per_mol": {"ωB97M-V": 30.5, "PBE0-D3(BJ)": 33.0, "r²SCAN-D4": 28.7, "LC-ωPBE-D3(BJ)": 35.7, "ωB97M-V in C-PCM": 31.1}, "energy_without_thermal_terms_by_ωB97M-V_kJ_per_mol": -37.5, "centre": "Si5", "centre's_charge": 1.93, "centre's_neighbours": [{"atoms": "Si5–O8", "group": "O(Si), which leaves", "length_ang": 1.684, "bond_order": 0.65, "charge": -1.03, "hydrogen_bonds_accepted": 1}, {"atoms": "Si5–O4", "group": "O(Si)", "length_ang": 1.702, "bond_order": 0.61, "charge": -1.03, "hydrogen_bonds_accepted": 1, "angle_from_the_leaving_atom": 87}, {"atoms": "Si5–O6", "group": "OH", "length_ang": 1.64, "bond_order": 0.73, "charge": -0.85, "hydrogen_bonds_accepted": 1, "angle_from_the_leaving_atom": 117}, {"atoms": "Si5–O7", "group": "OH", "length_ang": 1.62, "bond_order": 0.8, "charge": -0.89, "hydrogen_bonds_accepted": 0, "angle_from_the_leaving_atom": 120}, {"atoms": "Si5–F9", "group": "FH", "length_ang": 2.324, "bond_order": 0.16, "charge": -0.55, "hydrogen_bonds_accepted": 0, "angle_from_the_leaving_atom": 83}], "other_changing_bonds": [{"atoms": "F9–H23", "length_ang": 1.084, "bond_order": 0.46}, {"atoms": "O11–H23", "length_ang": 1.281, "bond_order": 0.35}]}, {"point": "intermediate 1", "what": "an adduct", "molecules": "Si₂H₅O₆F + H₃O⁺ + 3 H₂O", "free_energy_at_25_C_kJ_per_mol": {"ωB97M-V": -10.2, "PBE0-D3(BJ)": -8.1, "r²SCAN-D4": -11.7, "LC-ωPBE-D3(BJ)": -7.5, "ωB97M-V in C-PCM": -11.8}, "energy_without_thermal_terms_by_ωB97M-V_kJ_per_mol": -81.8, "centre": "Si5", "centre's_charge": 1.95, "centre's_neighbours": [{"atoms": "Si5–O8", "group": "OH(Si), which leaves", "length_ang": 1.792, "bond_order": 0.48, "charge": -0.86, "hydrogen_bonds_accepted": 0}, {"atoms": "Si5–O4", "group": "O(Si)", "length_ang": 1.797, "bond_order": 0.49, "charge": -1.04, "hydrogen_bonds_accepted": 1, "angle_from_the_leaving_atom": 78}, {"atoms": "Si5–O6", "group": "OH", "length_ang": 1.65, "bond_order": 0.75, "charge": -0.9, "hydrogen_bonds_accepted": 0, "angle_from_the_leaving_atom": 122}, {"atoms": "Si5–O7", "group": "OH", "length_ang": 1.673, "bond_order": 0.68, "charge": -0.85, "hydrogen_bonds_accepted": 1, "angle_from_the_leaving_atom": 118}, {"atoms": "Si5–F9", "group": "F", "length_ang": 1.667, "bond_order": 0.54, "charge": -0.63, "hydrogen_bonds_accepted": 0, "angle_from_the_leaving_atom": 88}]}, {"point": "held point 1", "what": "No clearly lower saddle was found for this part, in which Si5–O8 breaks. So B3LYP-D4 held that bond at a series of lengths, and relaxed each structure from its neighbour, starting from an arrangement that the learned potential had searched for. All of that scan lies under a minimum with the bond whole, in another arrangement, so this is that minimum, with the bond held. Any barrier between the two arrangements isn't counted.", "scan's_lengths_ang": [1.83, 1.92, 2.07, 2.23, 2.39, 2.55], "scan's_B3LYP-D4_energies_above_a_minimum_with_the_bond_whole_kJ_per_mol": [-16.3, -24.1, -32.8, -41.3, -51.1, -61.1], "free_energy_at_25_C_kJ_per_mol": {"ωB97M-V": -13.4, "PBE0-D3(BJ)": -11.4, "r²SCAN-D4": -15.0, "LC-ωPBE-D3(BJ)": -10.8, "ωB97M-V in C-PCM": -15.1}, "energy_without_thermal_terms_by_ωB97M-V_kJ_per_mol": -81.8, "note": "By ωB97M-V, with the thermal terms, it lies under a neighbouring minimum, and so is no barrier from that side.", "centre": "Si5", "centre's_charge": 1.95, "centre's_neighbours": [{"atoms": "Si5–O8", "group": "OH(Si), which leaves", "length_ang": 1.792, "bond_order": 0.48, "charge": -0.86, "hydrogen_bonds_accepted": 0}, {"atoms": "Si5–O4", "group": "O(Si)", "length_ang": 1.797, "bond_order": 0.49, "charge": -1.04, "hydrogen_bonds_accepted": 1, "angle_from_the_leaving_atom": 78}, {"atoms": "Si5–O6", "group": "OH", "length_ang": 1.65, "bond_order": 0.75, "charge": -0.9, "hydrogen_bonds_accepted": 0, "angle_from_the_leaving_atom": 122}, {"atoms": "Si5–O7", "group": "OH", "length_ang": 1.673, "bond_order": 0.68, "charge": -0.85, "hydrogen_bonds_accepted": 1, "angle_from_the_leaving_atom": 118}, {"atoms": "Si5–F9", "group": "F", "length_ang": 1.667, "bond_order": 0.54, "charge": -0.63, "hydrogen_bonds_accepted": 0, "angle_from_the_leaving_atom": 88}]}, {"point": "the products' complex", "molecules": "Si₂H₅O₆F + H₃O⁺ + 3 H₂O", "free_energy_at_25_C_kJ_per_mol": {"ωB97M-V": -88.0, "PBE0-D3(BJ)": -86.6, "r²SCAN-D4": -89.5, "LC-ωPBE-D3(BJ)": -79.4, "ωB97M-V in C-PCM": -90.3}, "energy_without_thermal_terms_by_ωB97M-V_kJ_per_mol": -167.5, "centre": "Si5", "centre's_charge": 2.02, "centre's_neighbours": [{"atoms": "Si5–O8", "group": "OH(Si), which leaves", "length_ang": 3.965, "bond_order": 0, "charge": -0.93, "hydrogen_bonds_accepted": 0}, {"atoms": "Si5–O4", "group": "O(Si)", "length_ang": 1.616, "bond_order": 0.72, "charge": -1.02, "hydrogen_bonds_accepted": 0}, {"atoms": "Si5–O6", "group": "OH", "length_ang": 1.636, "bond_order": 0.73, "charge": -0.89, "hydrogen_bonds_accepted": 1}, {"atoms": "Si5–O7", "group": "OH", "length_ang": 1.605, "bond_order": 0.82, "charge": -0.93, "hydrogen_bonds_accepted": 0}, {"atoms": "Si5–F9", "group": "F", "length_ang": 1.603, "bond_order": 0.63, "charge": -0.58, "hydrogen_bonds_accepted": 0}]}], "barrier": {"at_25_C_kJ_per_mol": {"ωB97M-V": 30.5, "PBE0-D3(BJ)": 33.0, "r²SCAN-D4": 28.7, "LC-ωPBE-D3(BJ)": 35.7, "ωB97M-V in C-PCM": 31.1}, "range_over_the_methods_kJ_per_mol": 7.0, "that_range_as_percent_of_ωB97M-V's_barrier": 23, "by_ωB97M-V_it_runs": "from the separate reactants to saddle 1", "its_parts_by_ωB97M-V_kJ_per_mol": {"energy_in_a_vacuum": -110.6, "the_continuum": 73.0, "zero_point_energy": 12.9, "thermal_enthalpy": -1.2, "minus_T_times_entropy": 56.3}, "the_same_rise_by_the_structures'_B3LYP-D4_kJ_per_mol": 23.8}, "rates": [{"celsius": 25, "barrier_by_ωB97M-V_kJ_per_mol": 30.5, "log10_of_the_rate_per_second_with_1_mol_per_L_of_etchant_with_its_parts_together": {"ωB97M-V": 7.5, "PBE0-D3(BJ)": 7.0, "r²SCAN-D4": 7.8, "LC-ωPBE-D3(BJ)": 6.5, "ωB97M-V in C-PCM": 7.3}}, {"celsius": 80, "barrier_by_ωB97M-V_kJ_per_mol": 41.1, "log10_of_the_rate_per_second_with_1_mol_per_L_of_etchant_with_its_parts_together": {"ωB97M-V": 6.8, "PBE0-D3(BJ)": 6.4, "r²SCAN-D4": 7.0, "LC-ωPBE-D3(BJ)": 6.0, "ωB97M-V in C-PCM": 6.7}}], "another_path": {"mechanism": "associative: the centre takes a new group, and the bond breaks afterwards", "points": ["the reactants' complex", {"point": "saddle 2", "what": "Between the two ends of its descents, Si5–F9 forms and H23 moves from F9 to O10.", "unstable_mode_per_cm": "88i", "that_mode_mostly_changes": ["Si5–F9"], "free_energy_at_25_C_kJ_per_mol": {"ωB97M-V": 34.3, "PBE0-D3(BJ)": 35.1, "r²SCAN-D4": 31.7, "LC-ωPBE-D3(BJ)": 39.8, "ωB97M-V in C-PCM": 36.5}, "energy_without_thermal_terms_by_ωB97M-V_kJ_per_mol": -39.0, "centre": "Si5", "centre's_charge": 1.94, "centre's_neighbours": [{"atoms": "Si5–O8", "group": "O(Si), which leaves", "length_ang": 1.694, "bond_order": 0.63, "charge": -1.02, "hydrogen_bonds_accepted": 1}, {"atoms": "Si5–O4", "group": "O(Si)", "length_ang": 1.691, "bond_order": 0.63, "charge": -1.05, "hydrogen_bonds_accepted": 0, "angle_from_the_leaving_atom": 87}, {"atoms": "Si5–O6", "group": "OH", "length_ang": 1.631, "bond_order": 0.75, "charge": -0.86, "hydrogen_bonds_accepted": 1, "angle_from_the_leaving_atom": 117}, {"atoms": "Si5–O7", "group": "OH", "length_ang": 1.619, "bond_order": 0.8, "charge": -0.89, "hydrogen_bonds_accepted": 0, "angle_from_the_leaving_atom": 118}, {"atoms": "Si5–F9", "group": "FH", "length_ang": 2.439, "bond_order": 0.13, "charge": -0.56, "hydrogen_bonds_accepted": 0, "angle_from_the_leaving_atom": 84}], "other_changing_bonds": [{"atoms": "F9–H23", "length_ang": 1.073, "bond_order": 0.48}, {"atoms": "O10–H23", "length_ang": 1.296, "bond_order": 0.34}]}, {"point": "intermediate 2", "what": "an adduct", "molecules": "Si₂H₄O₆F⁻ + 2 H₃O⁺ + 2 H₂O", "free_energy_at_25_C_kJ_per_mol": {"ωB97M-V": -14.2, "PBE0-D3(BJ)": -14.6, "r²SCAN-D4": -19.1, "LC-ωPBE-D3(BJ)": -12.9, "ωB97M-V in C-PCM": -11.2}, "energy_without_thermal_terms_by_ωB97M-V_kJ_per_mol": -86.8, "centre": "Si5", "centre's_charge": 1.94, "centre's_neighbours": [{"atoms": "Si5–O8", "group": "O(Si), which leaves", "length_ang": 1.704, "bond_order": 0.63, "charge": -1.05, "hydrogen_bonds_accepted": 0}, {"atoms": "Si5–O4", "group": "O(Si)", "length_ang": 1.883, "bond_order": 0.4, "charge": -0.98, "hydrogen_bonds_accepted": 1, "angle_from_the_leaving_atom": 80}, {"atoms": "Si5–O6", "group": "OH", "length_ang": 1.683, "bond_order": 0.65, "charge": -0.83, "hydrogen_bonds_accepted": 1, "angle_from_the_leaving_atom": 119}, {"atoms": "Si5–O7", "group": "OH", "length_ang": 1.656, "bond_order": 0.73, "charge": -0.91, "hydrogen_bonds_accepted": 0, "angle_from_the_leaving_atom": 121}, {"atoms": "Si5–F9", "group": "F", "length_ang": 1.677, "bond_order": 0.54, "charge": -0.63, "hydrogen_bonds_accepted": 0, "angle_from_the_leaving_atom": 93}]}, {"point": "saddle 3", "what": "Between the two ends of its descents, Si5–O8 breaks and H19 moves from O10 to O8.", "unstable_mode_per_cm": "432i", "that_mode_mostly_changes": ["O10–H19", "O8–H19"], "free_energy_at_25_C_kJ_per_mol": {"ωB97M-V": -13.7, "PBE0-D3(BJ)": -12.6, "r²SCAN-D4": -18.3, "LC-ωPBE-D3(BJ)": -11.4, "ωB97M-V in C-PCM": -12.3}, "energy_without_thermal_terms_by_ωB97M-V_kJ_per_mol": -76.7, "centre": "Si5", "centre's_charge": 1.94, "centre's_neighbours": [{"atoms": "Si5–O8", "group": "OH(Si), which leaves", "length_ang": 1.905, "bond_order": 0.38, "charge": -0.93, "hydrogen_bonds_accepted": 0}, {"atoms": "Si5–O4", "group": "O(Si)", "length_ang": 1.717, "bond_order": 0.59, "charge": -1.0, "hydrogen_bonds_accepted": 1, "angle_from_the_leaving_atom": 78}, {"atoms": "Si5–O6", "group": "OH", "length_ang": 1.66, "bond_order": 0.71, "charge": -0.88, "hydrogen_bonds_accepted": 1, "angle_from_the_leaving_atom": 89}, {"atoms": "Si5–O7", "group": "OH", "length_ang": 1.648, "bond_order": 0.75, "charge": -0.91, "hydrogen_bonds_accepted": 0, "angle_from_the_leaving_atom": 89}, {"atoms": "Si5–F9", "group": "F", "length_ang": 1.687, "bond_order": 0.52, "charge": -0.6, "hydrogen_bonds_accepted": 1, "angle_from_the_leaving_atom": 171}], "other_changing_bonds": [{"atoms": "O8–H19", "length_ang": 1.184, "bond_order": 0.43}, {"atoms": "O10–H19", "length_ang": 1.22, "bond_order": 0.4}]}, "the products' complex"], "barrier_at_25_C_kJ_per_mol": {"ωB97M-V": 34.3, "PBE0-D3(BJ)": 35.1, "r²SCAN-D4": 31.7, "LC-ωPBE-D3(BJ)": 39.8, "ωB97M-V in C-PCM": 36.5}}, "net_reaction": {"about": "That bond's reaction with the neutral reagent, between separate molecules in the continuum with no explicit water, each at 1 mol/L but for water, which is pure. Against eight measured equilibria, ωB97M-V's net reactions are 28 kJ/mol (109%) too favourable for the four in which HF replaces a borate's OH, and 6 (47%) off on average for the rest. Against the NBS tables (Wagman et al., J. Phys. Chem. Ref. Data 11, Suppl. 2, 1982), ωB97M-V in SMD hydrates a lone HF 14 kJ/mol (43%) too weakly, and a water 4 kJ/mol (16%) too strongly, which by itself makes the side with HF too high.", "smiles": "F + O[Si]1(O)O[Si](O)(O)O1 >> O[Si](O)(O)O[Si](O)(O)F", "free_energy_at_25_C_kJ_per_mol": {"ωB97M-V": -111.8, "PBE0-D3(BJ)": -108.5, "r²SCAN-D4": -116.9, "LC-ωPBE-D3(BJ)": -107.9, "CCSD(T)": -114.0, "ωB97M-V in C-PCM": -112.1}, "energy_without_thermal_terms_by_ωB97M-V_kJ_per_mol": -146.2}, "other_saddles_or_held_points": {"about": "These are the structures' own B3LYP-D4 energies, with no thermal terms, above the reactants' complex. None is on the paths above.", "list": [{"between": ["the products' complex", "an adduct"], "is_a_saddle": true, "energy_kJ_per_mol": -22.6, "changing_bonds_ang": ["Si–O 1.85", "O–H 1.17", "O–H 1.45", "O–H 1.25", "O–H 1.06"]}, {"between": ["the products' complex", "an adduct"], "is_a_saddle": true, "energy_kJ_per_mol": -0.1, "changing_bonds_ang": ["O–H 1.39", "Si–O 2.00", "O–H 1.18", "O–H 1.59", "O–H 1.23", "O–H 1.08"]}, {"between": ["the reactants' complex", "an adduct"], "is_a_saddle": true, "energy_kJ_per_mol": 30.3, "changing_bonds_ang": ["Si–F 2.33", "F–H 1.08", "O–H 1.29"]}]}, "starts_in_the_search": 8499, "series": ["Rings of O and Si(OH)₂, in which what changes is the ring's size", "Si(OH)₂–O in the ring Si(OH)₂O(Si(OH)₂O) with each etchant"], "structures_ang": {"the separate cluster": ["O 1.594 0.560 -1.748", "Si 0.501 0.804 -0.583", "O 0.276 2.393 -0.418", "O 0.780 -0.010 0.857", "Si -0.673 -0.838 0.728", "O -0.571 -2.446 0.640", "O -1.752 -0.583 1.901", "O -0.947 -0.028 -0.715", "H 1.903 -0.333 -1.968", "H 0.868 3.029 -0.848", "H 0.028 -2.868 0.005", "H -2.009 0.319 2.148"], "the reactants' complex": ["O -1.109 0.437 -1.815", "Si -1.886 -0.824 -1.146", "O -3.454 -0.644 -1.463", "O -1.184 -2.288 -1.515", "Si -0.731 -2.557 0.084", "O 0.831 -2.658 0.400", "O -1.412 -3.851 0.769", "O -1.453 -1.069 0.453", "F 2.338 -0.653 -0.018", "O -0.561 0.572 2.455", "O 1.807 1.062 1.723", "O 1.502 0.955 -1.652", "O 1.758 3.051 -0.065", "H -1.586 1.107 -2.333", "H -4.115 -1.287 -1.160", "H 1.445 -1.885 0.215", "H -2.356 -4.038 0.644", "H 1.877 0.217 -1.006", "H 2.558 3.594 -0.166", "H 1.589 1.823 -1.148", "H -0.969 0.021 1.745", "H 0.826 0.885 2.036", "H 2.058 0.310 1.073", "H -1.107 1.372 2.515", "H 0.523 0.779 -1.760", "H 1.795 1.894 1.165", "H 1.016 3.678 -0.030"], "saddle 1": ["O -0.555 -0.300 -2.393", "Si 0.657 -0.800 -1.468", "O 1.613 -1.652 -2.456", "O 0.246 -1.545 -0.028", "Si 1.037 -0.359 0.901", "O -0.186 0.318 1.759", "O 2.163 -1.183 1.723", "O 1.445 0.373 -0.559", "F 2.177 1.457 1.796", "O -2.682 -0.026 0.966", "O 2.911 2.618 -0.119", "O -2.636 1.117 -1.383", "O -2.295 -2.453 0.407", "H -1.306 0.233 -2.026", "H 2.423 -2.058 -2.111", "H 0.024 1.062 2.346", "H 3.876 2.607 -0.240", "H 2.750 -0.684 2.312", "H -1.775 0.191 1.340", "H -2.632 -1.050 0.760", "H -2.731 0.449 0.071", "H 2.544 1.956 -0.747", "H 2.572 2.043 0.974", "H -2.477 2.076 -1.350", "H -3.448 1.007 -1.907", "H -1.324 -2.334 0.277", "H -2.393 -3.065 1.154"], "intermediate 1": ["O -2.082 -2.212 -0.815", "Si -1.079 -0.959 -0.631", "O -0.891 -0.208 -2.037", "O 0.222 -1.248 0.295", "Si -0.198 -0.231 1.716", "O -0.163 -1.480 2.795", "O 1.151 0.732 1.494", "O -1.609 0.042 0.645", "F -0.893 0.804 2.823", "O 2.638 -1.780 -0.784", "O 1.073 1.596 -2.454", "O -3.668 1.366 1.005", "O 2.691 0.745 -0.564", "H -2.515 -2.378 -1.667", "H -0.191 0.481 -2.180", "H 0.150 -2.320 2.429", "H 1.237 1.487 2.096", "H -2.486 0.620 0.823", "H 1.765 -1.791 -0.317", "H 3.259 -2.250 -0.205", "H -3.469 2.281 1.265", "H 2.130 1.105 -1.323", "H 1.429 1.545 -3.357", "H 0.804 2.522 -2.334", "H -4.203 1.004 1.732", "H 2.795 -0.274 -0.719", "H 2.103 0.801 0.270"], "held point 1": ["O -2.082 -2.212 -0.815", "Si -1.079 -0.959 -0.631", "O -0.891 -0.208 -2.037", "O 0.222 -1.248 0.295", "Si -0.198 -0.231 1.716", "O -0.163 -1.480 2.795", "O 1.151 0.732 1.494", "O -1.609 0.042 0.645", "F -0.893 0.804 2.823", "O 2.638 -1.780 -0.784", "O 1.073 1.596 -2.454", "O -3.668 1.366 1.005", "O 2.691 0.745 -0.564", "H -2.515 -2.378 -1.667", "H -0.191 0.481 -2.180", "H 0.150 -2.320 2.429", "H 1.237 1.487 2.096", "H -2.486 0.620 0.823", "H 1.765 -1.791 -0.317", "H 3.259 -2.250 -0.205", "H -3.469 2.281 1.265", "H 2.130 1.105 -1.323", "H 1.429 1.545 -3.357", "H 0.804 2.522 -2.334", "H -4.203 1.004 1.732", "H 2.795 -0.274 -0.719", "H 2.103 0.801 0.270"], "the products' complex": ["O 0.469 -1.181 1.994", "Si 1.791 -1.257 0.999", "O 2.933 -2.280 1.536", "O 1.283 -1.741 -0.474", "Si 0.212 -1.653 -1.680", "O -1.321 -1.754 -1.118", "O 0.357 -0.356 -2.614", "O 2.467 0.207 0.998", "F 0.514 -2.916 -2.620", "O 0.817 2.350 0.679", "O -0.493 1.987 -1.655", "O -2.468 0.630 -0.259", "O -1.036 0.997 1.834", "H -0.063 -1.981 2.139", "H 2.863 -3.228 1.351", "H -1.552 -2.441 -0.471", "H 0.073 0.546 -2.296", "H -0.537 0.133 1.972", "H 1.074 3.254 0.922", "H 0.438 2.386 -0.237", "H -3.437 0.677 -0.222", "H -1.351 1.701 -1.266", "H -0.703 2.674 -2.308", "H -1.685 0.840 1.051", "H -2.235 -0.265 -0.597", "H 1.920 1.022 0.868", "H -0.331 1.647 1.473"], "saddle 2": ["O -1.326 -0.024 -2.368", "Si -1.447 1.229 -1.336", "O -2.904 1.884 -1.551", "O -0.150 2.259 -1.322", "Si 0.286 1.820 0.251", "O 1.770 1.157 0.123", "O 0.139 3.170 1.131", "O -1.027 0.749 0.216", "F 0.566 0.964 2.518", "O 0.866 -1.369 2.789", "O -0.852 -1.923 0.814", "O 2.384 -1.101 -1.378", "O 0.106 -2.144 -1.579", "H -1.941 -0.127 -3.112", "H -3.159 2.706 -1.103", "H 2.254 0.988 0.948", "H 0.331 3.116 2.080", "H 2.759 -0.863 -2.241", "H 0.228 -1.759 2.132", "H -1.074 -0.967 0.707", "H 0.582 -1.676 3.666", "H -0.252 -2.195 -0.626", "H 0.700 -0.089 2.674", "H -1.687 -2.381 1.005", "H 2.223 -0.249 -0.910", "H 1.075 -1.741 -1.520", "H -0.449 -1.433 -2.008"], "intermediate 2": ["O -0.888 -0.180 -2.194", "Si -1.677 -0.611 -0.830", "O -3.161 0.037 -0.940", "O -0.770 -0.290 0.493", "Si -0.697 -2.112 0.963", "O 0.980 -2.022 0.839", "O -1.398 -1.753 2.419", "O -1.627 -2.217 -0.461", "F -0.683 -3.773 1.193", "O 2.460 -0.094 0.213", "O 0.861 3.231 -0.181", "O -0.027 1.709 1.661", "O 1.497 1.099 -1.808", "H -1.376 0.044 -3.002", "H -3.827 -0.176 -0.267", "H 1.835 -0.895 0.466", "H -1.556 -2.522 2.988", "H 0.664 0.639 -2.076", "H 1.463 -2.849 0.989", "H 2.099 0.370 -0.643", "H 3.345 -0.450 0.016", "H 0.181 3.801 -0.574", "H 0.301 2.375 0.940", "H -0.384 0.804 1.144", "H -0.774 2.120 2.129", "H 1.096 2.576 -0.881", "H 2.064 1.137 -2.595"], "saddle 3": ["O -2.594 -0.358 1.881", "Si -1.565 0.478 0.954", "O -2.208 1.936 0.687", "O -1.065 -0.304 -0.427", "Si 0.628 -0.360 -0.150", "O 1.547 0.973 -0.517", "O 1.253 -1.549 0.806", "O 0.009 0.530 1.416", "F 0.926 -1.141 -1.615", "O 1.346 1.597 3.102", "O 3.111 2.318 1.330", "O -2.410 -1.334 -2.341", "O -0.534 -2.446 -3.546", "H -2.393 -1.271 2.142", "H -3.122 2.131 0.945", "H 2.021 0.920 -1.361", "H 1.668 -2.285 0.332", "H 0.188 -2.062 -3.007", "H 0.636 1.034 2.285", "H 2.111 1.941 2.535", "H 1.721 0.944 3.717", "H 3.127 3.268 1.134", "H 2.595 1.905 0.598", "H -3.028 -1.995 -1.978", "H -1.902 -0.912 -1.554", "H -0.392 -2.120 -4.450", "H -1.677 -1.839 -2.918"]}, "run_times": ["search by a learned potential (OrbMol-v2) plus a model of solvation (27 atoms): 965 s on 32 vCPUs (AMD EPYC).", "convergence of saddles, with the descents to their ends, by B3LYP-D4 in C-PCM water, in PySCF, 10 runs (27 atoms): 167 to 1,611 s each on 8 vCPUs (AMD EPYC, Intel Xeon).", "relaxation of the lowest candidates by B3LYP-D4 in C-PCM water, in PySCF, 9 runs (14 to 27 atoms): 30 to 525 s each on 8 vCPUs (AMD EPYC).", "vibrations by B3LYP-D4 in C-PCM water, in PySCF, 9 runs (27 atoms): 522 to 658 s each on 32 vCPUs (AMD EPYC, Intel Xeon).", "def2-TZVPD single points in PySCF, in four functionals in SMD water, and in ωB97M-V also in C-PCM and a vacuum, 13 runs (27 atoms): 488 to 779 s each on 8 vCPUs (AMD EPYC, Intel Xeon).", "search by a learned potential (OrbMol-v2) plus a model of solvation, 5 runs (12 to 27 atoms): 83 to 913 s each on 16 vCPUs (AMD EPYC, Intel Xeon).", "relaxed scan of a bond by B3LYP-D4 in C-PCM water, in PySCF (27 atoms): 349 s on 8 vCPUs (Intel Xeon).", "relaxation of the lowest candidates by B3LYP-D4 in C-PCM water, in PySCF, 7 runs (2 to 15 atoms): 12 to 183 s each on 4 vCPUs (AMD EPYC, Intel Xeon).", "vibrations by B3LYP-D4 in C-PCM water, in PySCF, 2 runs (12 to 14 atoms): 85 to 184 s each on 16 vCPUs (AMD EPYC).", "vibrations by B3LYP-D4 in C-PCM water, in PySCF, 2 runs (2 to 15 atoms): 7 to 311 s each on 4 vCPUs (AMD EPYC).", "search by a learned potential (OrbMol-v2) plus a model of solvation (2 atoms): 11 s on 4 vCPUs (AMD EPYC).", "def2-TZVPD single points in PySCF, in four functionals in SMD water, and in ωB97M-V also in C-PCM and a vacuum, 4 runs (2 to 15 atoms): 11 to 247 s each on 4 vCPUs (AMD EPYC)."]}